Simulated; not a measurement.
{"material": "amorphous SiO₂/largely crystalline HfO₂ with an oxide layer of 75% Pa and 25% Nb", "family": "dipole layers between amorphous silica and largely crystalline hafnia", "design": {"dopant": "Nb", "codopant": "Pa", "share": 75}, "added_cations_1e14_per_cm2": {"Nb": 1.81, "Pa": 5.44}, "method": "Learned potentials made this structure. NEP89 quenched the two films, and PET-MAD relaxed them, and then, with every mass set to 25 u, melted the middle of the stack at 5000 K, held it at 3200 K for 4.5 ps, cooled it to 1400 K in 9 ps and then to 100 K, and relaxed it. r²SCAN at 500 eV (PAW, Γ point, dipole correction) then relaxed it for up to 12 steps, towards 0.12 eV/Å. Atoms tagged 0 stayed where the potentials put them, and those tagged 2 moved as one body. The undoped stacks' and crystalline oxides' values were calculated beforehand in the DFT code, with the same PAW files. A threshold shift is the vacuum step of a blank, which is the same stack with a layer of HfO₂, less this stack's.", "check_against_measurements": "This method missed its check: for six elements, differences between mean shifts were 0.32 V off, where 0.25 was allowed and predicting no change gives 0.44. That supports a large change's direction, and not its size. The other quantities are unchecked. No measured shift was compared for Nb. No measured shift was compared for Pa.", "limits": "There is no silicon channel, gate metal or fixed charge, and the layer was put at the interface by hand. The potentials have no explicit long-range electrostatics. PET-MAD's energies favour large dipoles more than r²SCAN's do, so it probably exaggerates differences between layers. The slab's free faces can set its gap. The melt's height is fixed by an assumed volume for each oxide, which the added thickness mostly repeats.", "note": "This is one small glass. Its step scatters from glass to glass by 0.6 to 1.2 V, depending on the layer, so only the mean of many is a prediction. A state's shares are as the DFT code divides it among the atoms, and another division would give other shares.", "zero_of_the_shifts": "The blank only adds HfO₂ to HfO₂, which should shift nothing, yet its vacuum step lies 0.26 ± 0.05 V from that of the stack with no layer, for an unknown cause. So the zero of these shifts is unsure by about that much, and those from the blank were mostly more negative than the measured ones. This layer's mean shift is negative from the blank and positive from the stack with no layer, so the calculation doesn't show which way it moves a threshold.", "threshold_shift_of_all_cells_V": {"mean": -0.155, "standard_error": 0.06, "cells": 128, "mean_from_the_stack_with_no_layer": 0.11}, "r2SCAN": {"vacuum_step_hafnia_less_silica_eV": -1.442, "slab_gap_eV": 2.861, "highest_filled_state_shares": {"Si": 0.0, "O": 0.95, "Hf": 0.04, "Nb": 0.0, "Pa": 0.0}, "lowest_empty_state_shares": {"Si": 0.0, "O": 0.09, "Hf": 0.0, "Nb": 0.0, "Pa": 0.91}, "threshold_shift_V": 0.59, "largest_force_left_eV_per_angstrom": 0.095, "dopants": {"Nb": {"effective_coordination_number": 4.88, "oxygen_bond_angstrom": 1.945, "share_of_its_oxygens_on_Si": 0.18, "share_of_its_oxygens_on_Hf": 0.55}, "Pa": {"effective_coordination_number": 5.72, "oxygen_bond_angstrom": 2.192, "share_of_its_oxygens_on_Si": 0.23, "share_of_its_oxygens_on_Hf": 0.53}}, "Si_O_Si_bridges": 43, "oxygens_on_one_Si": 10, "O_O_bonds": 0}, "structure_from_the_learned_potentials": {"cell_angstrom": [10.5, 10.5, 30.0], "elements": "Si O Si O O O O O O Si O O O O Si Si O Si O Si O O O O Si O Si Si O O Si O O Si Si Si O O O Si O Si O O O Si Si Si Si O O O O O O O O O O O Si Si O O Si O O Si O O O O O O O Hf Hf O O Hf O O O Hf O O Hf O Hf O O Hf O Hf O O Hf Hf O O Hf O O Hf O O O O Hf Hf Hf O O O O O Hf O Hf O O O O O O O O Hf Hf O O O Hf Hf Hf O O O O O O Hf Hf O O O O Nb O O Pa O O Pa O O O O O O Nb O Pa Pa O O O Pa Pa O O O", "tags": "0001010000110101000111100111100111110110010100100001100100011101111000111121211111212121212121111122121121212222111221222221121112212212122212221111111111111111111111111111", "positions_angstrom": [[9.522, 5.212, 6.554], [1.116, 10.161, 7.765], [8.882, 2.516, 6.548], [1.573, 9.606, 11.88], [2.77, 6.05, 5.722], [6.905, 9.26, 18.997], [8.828, 3.955, 5.771], [6.67, 3.954, 9.12], [2.35, 8.626, 5.84], [1.227, 9.735, 6.175], [0.913, 7.0, 12.953], [0.19, 6.571, 19.089], [7.623, 1.512, 6.28], [3.174, 7.585, 11.929], [9.323, 7.994, 6.494], [3.388, 4.426, 9.307], [2.025, 3.406, 5.459], [4.542, 7.228, 9.005], [2.175, 1.933, 7.51], [2.703, 0.18, 11.382], [8.717, 1.454, 10.545], [0.531, 1.795, 9.446], [2.655, 1.757, 11.902], [5.944, 7.46, 8.186], [6.15, 8.318, 6.806], [4.134, 10.059, 11.927], [7.388, 8.3, 14.328], [9.889, 8.04, 9.634], [2.684, 0.344, 9.768], [8.635, 5.38, 7.922], [1.447, 2.0, 6.053], [7.28, 9.794, 10.688], [5.81, 2.303, 11.212], [7.439, 8.324, 11.357], [8.532, 4.091, 15.442], [1.826, 3.222, 11.744], [1.71, 0.561, 5.332], [4.24, 3.092, 9.4], [4.349, 8.55, 9.879], [3.375, 7.465, 6.29], [9.518, 6.581, 5.712], [9.926, 2.526, 10.408], [7.717, 8.217, 6.386], [4.248, 5.782, 9.679], [3.365, 7.484, 7.916], [2.111, 4.739, 6.436], [1.558, 7.93, 11.805], [8.258, 4.146, 8.897], [6.875, 0.624, 7.447], [3.033, 4.495, 7.731], [9.944, 7.774, 8.0], [9.736, 4.616, 14.469], [0.27, 2.818, 11.767], [5.924, 9.937, 6.899], [8.842, 2.826, 8.145], [9.827, 9.637, 9.951], [4.935, 7.755, 5.835], [0.576, 4.932, 6.934], [10.242, 9.147, 5.806], [0.752, 7.559, 10.402], [8.474, 0.015, 9.867], [5.76, 2.651, 9.636], [5.98, 1.523, 8.439], [8.486, 7.49, 10.378], [4.441, 8.501, 11.473], [9.228, 4.004, 10.194], [6.139, 7.322, 14.49], [1.67, 0.915, 8.662], [10.326, 1.927, 6.176], [8.086, 10.448, 8.292], [2.218, 4.127, 10.432], [5.903, 7.818, 11.676], [8.347, 0.257, 17.083], [0.059, 10.377, 15.762], [1.642, 4.767, 24.663], [3.516, 7.789, 20.589], [8.648, 6.212, 23.133], [1.729, 6.5, 21.044], [1.768, 9.0, 20.467], [10.441, 7.913, 20.541], [1.662, 0.984, 17.552], [1.582, 1.227, 20.817], [6.891, 2.376, 22.657], [10.429, 2.593, 20.519], [1.636, 2.323, 24.601], [6.755, 6.499, 19.077], [3.391, 3.619, 24.24], [3.795, 9.072, 18.902], [6.892, 3.626, 24.244], [10.392, 9.473, 18.839], [5.146, 10.017, 24.66], [3.354, 2.493, 20.485], [10.389, 7.619, 22.642], [5.296, 10.435, 19.479], [8.704, 1.23, 21.027], [1.915, 8.716, 17.412], [5.331, 5.593, 15.048], [8.538, 0.04, 19.331], [6.896, 10.346, 22.847], [8.648, 10.024, 24.658], [6.86, 2.765, 20.519], [3.396, 5.09, 22.848], [8.454, 2.392, 15.462], [6.964, 7.858, 20.538], [10.392, 10.345, 22.836], [4.45, 3.707, 15.601], [3.39, 2.369, 22.652], [1.756, 3.75, 20.806], [5.146, 0.96, 23.138], [10.396, 8.873, 24.226], [1.643, 0.957, 23.125], [10.384, 2.373, 22.646], [7.108, 4.737, 15.254], [6.861, 1.284, 19.201], [8.695, 6.521, 20.913], [8.644, 2.331, 24.609], [5.146, 6.208, 23.136], [6.781, 4.005, 18.761], [3.397, 8.871, 24.23], [6.906, 7.624, 22.651], [3.399, 7.617, 22.647], [3.398, 10.342, 22.839], [5.14, 4.769, 24.668], [6.35, 1.798, 14.215], [5.095, 6.427, 20.945], [1.645, 7.576, 24.596], [5.057, 3.766, 20.621], [2.912, 6.857, 16.908], [1.685, 5.147, 19.321], [8.655, 7.58, 24.608], [6.895, 5.096, 22.854], [5.099, 1.237, 21.047], [8.643, 0.964, 23.131], [1.645, 6.203, 23.129], [5.162, 5.228, 19.089], [5.138, 2.326, 24.614], [8.63, 3.78, 20.586], [5.151, 7.577, 24.606], [8.645, 4.774, 24.665], [10.394, 5.09, 22.844], [3.398, 3.676, 18.667], [6.901, 8.874, 24.236], [10.391, 3.62, 24.236], [1.646, 10.017, 24.651], [3.228, 6.256, 14.948], [3.539, 1.487, 14.726], [5.098, 4.574, 13.228], [6.938, 0.883, 15.793], [8.784, 7.145, 17.636], [8.711, 9.02, 20.732], [10.281, 1.77, 16.688], [5.222, 9.006, 20.937], [9.117, 4.248, 16.948], [3.347, 2.364, 16.624], [9.842, 1.583, 18.799], [6.872, 9.761, 14.894], [0.087, 3.965, 18.968], [4.816, 5.998, 17.04], [1.344, 2.971, 15.869], [5.449, 1.058, 16.834], [2.061, 10.012, 18.794], [1.874, 5.295, 17.212], [1.213, 5.474, 14.476], [4.713, 2.626, 13.256], [8.025, 8.444, 12.838], [3.332, 6.472, 19.019], [2.247, 4.008, 13.087], [9.953, 8.55, 16.693], [8.691, 5.295, 18.842], [0.87, 7.107, 15.74], [3.561, 1.006, 18.997], [8.711, 7.934, 15.146]]}, "structure_after_r2SCAN": {"cell_angstrom": [10.5, 10.5, 30.0], "elements": "Si O Si O O O O O O Si O O O O Si Si O Si O Si O O O O Si O Si Si O O Si O O Si Si Si O O O Si O Si O O O Si Si Si Si O O O O O O O O O O O Si Si O O Si O O Si O O O O O O O Hf Hf O O Hf O O O Hf O O Hf O Hf O O Hf O Hf O O Hf Hf O O Hf O O Hf O O O O Hf Hf Hf O O O O O Hf O Hf O O O O O O O O Hf Hf O O O Hf Hf Hf O O O O O O Hf Hf O O O O Nb O O Pa O O Pa O O O O O O Nb O Pa Pa O O O Pa Pa O O O", "tags": "0001010000110101000111100111100111110110010100100001100100011101111000111121211111212121212121111122121121212222111221222221121112212212122212221111111111111111111111111111", "positions_angstrom": [[9.522, 5.212, 6.554], [1.116, 10.161, 7.765], [8.882, 2.516, 6.548], [1.68, 9.619, 11.885], [2.77, 6.05, 5.722], [7.794, 9.633, 18.73], [8.828, 3.955, 5.771], [6.67, 3.954, 9.12], [2.35, 8.626, 5.84], [1.227, 9.735, 6.175], [1.168, 6.956, 12.931], [1.043, 6.985, 18.811], [7.623, 1.512, 6.28], [3.299, 7.612, 11.859], [9.323, 7.994, 6.494], [3.403, 4.434, 9.293], [2.025, 3.406, 5.459], [4.542, 7.228, 9.005], [2.175, 1.933, 7.51], [2.8, 0.205, 11.368], [8.8, 1.465, 10.583], [0.564, 1.819, 9.458], [2.776, 1.769, 11.893], [5.944, 7.46, 8.186], [6.15, 8.318, 6.806], [4.238, 10.094, 11.892], [8.062, 8.561, 14.25], [9.932, 8.059, 9.626], [2.715, 0.35, 9.752], [8.635, 5.38, 7.922], [1.447, 2.0, 6.053], [7.306, 9.834, 10.654], [5.919, 2.28, 11.168], [7.544, 8.384, 11.33], [9.23, 4.224, 15.277], [1.977, 3.229, 11.726], [1.71, 0.561, 5.332], [4.262, 3.106, 9.444], [4.488, 8.562, 9.873], [3.375, 7.465, 6.29], [9.518, 6.581, 5.712], [9.999, 2.558, 10.455], [7.717, 8.217, 6.386], [4.257, 5.785, 9.681], [3.365, 7.484, 7.916], [2.111, 4.739, 6.436], [1.676, 7.95, 11.767], [8.258, 4.146, 8.897], [6.875, 0.624, 7.447], [3.033, 4.495, 7.731], [9.944, 7.774, 8.0], [10.454, 4.806, 14.372], [0.398, 2.869, 11.793], [5.924, 9.937, 6.899], [8.842, 2.826, 8.145], [9.867, 9.658, 9.936], [4.935, 7.755, 5.835], [0.576, 4.932, 6.934], [10.242, 9.147, 5.806], [0.804, 7.588, 10.4], [8.521, 0.048, 9.856], [5.783, 2.65, 9.603], [5.98, 1.523, 8.439], [8.516, 7.502, 10.323], [4.571, 8.546, 11.465], [9.249, 4.003, 10.194], [6.92, 7.493, 14.55], [1.67, 0.915, 8.662], [10.326, 1.927, 6.176], [8.086, 10.448, 8.292], [2.212, 4.133, 10.377], [6.034, 7.904, 11.789], [9.208, 0.612, 16.847], [0.892, 10.591, 15.549], [2.539, 5.141, 24.409], [4.409, 8.171, 20.335], [9.544, 6.586, 22.879], [2.606, 6.878, 20.785], [2.643, 9.371, 20.238], [11.298, 8.28, 20.298], [2.433, 1.264, 17.295], [2.446, 1.595, 20.573], [7.787, 2.751, 22.403], [11.286, 2.967, 20.279], [2.532, 2.698, 24.346], [7.647, 6.873, 18.812], [4.288, 3.994, 23.985], [4.648, 9.457, 18.625], [7.789, 4.0, 23.989], [11.237, 9.791, 18.598], [6.042, 10.392, 24.405], [4.208, 2.866, 20.261], [11.286, 7.993, 22.388], [6.177, 10.833, 19.15], [9.613, 1.596, 20.781], [2.739, 9.005, 17.201], [6.045, 5.744, 14.819], [9.423, 0.415, 19.103], [7.792, 10.72, 22.592], [9.545, 10.398, 24.403], [7.701, 3.136, 20.286], [4.292, 5.464, 22.593], [9.163, 2.548, 15.1], [7.831, 8.239, 20.278], [11.288, 10.72, 22.582], [5.076, 3.894, 15.353], [4.287, 2.743, 22.398], [2.624, 4.127, 20.582], [6.042, 1.335, 22.883], [11.292, 9.247, 23.971], [2.54, 1.332, 22.871], [11.281, 2.747, 22.392], [7.81, 4.872, 15.1], [7.765, 1.667, 18.962], [9.587, 6.892, 20.632], [9.54, 2.705, 24.355], [6.042, 6.583, 22.882], [7.636, 4.379, 18.555], [4.293, 9.246, 23.976], [7.802, 7.999, 22.397], [4.295, 7.992, 22.393], [4.294, 10.716, 22.585], [6.036, 5.144, 24.413], [6.858, 2.028, 14.107], [5.982, 6.817, 20.683], [2.541, 7.95, 24.341], [5.898, 4.151, 20.375], [3.751, 7.17, 16.65], [2.539, 5.534, 19.11], [9.552, 7.955, 24.354], [7.791, 5.471, 22.6], [5.977, 1.608, 20.758], [9.54, 1.339, 22.877], [2.541, 6.578, 22.875], [6.044, 5.611, 18.849], [6.035, 2.701, 24.359], [9.478, 4.141, 20.358], [6.047, 7.951, 24.352], [9.541, 5.149, 24.41], [11.291, 5.465, 22.589], [4.201, 4.022, 18.443], [7.797, 9.248, 23.981], [11.287, 3.995, 23.981], [2.543, 10.392, 24.396], [3.992, 6.446, 14.723], [4.143, 1.654, 14.698], [5.714, 4.702, 13.024], [7.632, 1.166, 15.585], [9.681, 7.181, 17.158], [9.573, 9.395, 20.5], [10.991, 1.983, 16.404], [6.099, 9.394, 20.629], [9.829, 4.218, 16.793], [4.062, 2.625, 16.574], [10.744, 1.945, 18.548], [7.484, 9.998, 14.814], [0.914, 4.403, 18.792], [5.613, 6.199, 16.81], [2.077, 3.291, 15.769], [6.237, 1.301, 16.782], [2.899, 10.337, 18.564], [2.676, 5.632, 16.974], [1.923, 5.605, 14.44], [5.12, 2.805, 13.177], [8.381, 8.607, 12.672], [4.193, 6.849, 18.758], [2.648, 4.051, 12.959], [10.856, 8.754, 16.46], [9.552, 5.607, 18.608], [1.756, 7.426, 15.502], [4.366, 1.382, 18.741], [9.52, 8.446, 14.899]]}, "run_times": ["melt and quench of 2 cells with the learned potential PET-MAD, 64 runs (172 atoms): 2,257 to 5,533 s each on 4 vCPUs (AMD EPYC, Intel Xeon).", "r²SCAN relaxation, 128 runs (172 atoms): 308 to 2,374 s each on 16 vCPUs (AMD EPYC, Intel Xeon).", "HSE06 single point, 4 runs (172 atoms): 555 to 691 s each on 16 vCPUs (AMD EPYC)."]}